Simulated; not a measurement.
{"formula": "As4S3", "space_group": "Pnma", "property": "effective masses", "method": {"name": "r²SCAN+rVV10 without spin–orbit coupling or phonons, as the bare bands' conductivity masses, averaged over each edge's carriers at 300 K", "program": "The DFT code and BoltzTraP2 26.3.1", "known_error": "We have no test on crystals of molecules, whose masses depend strongly on the functional, and whose real carriers often hop as small polarons."}, "notes": ["A carrier's mass is the harmonic mean over directions.", "The distance to the next band is the least at one k-point, among the states within 0.1 eV of the edge.", "The remaining notes are on the crystal's structure and ground state.", "In a crystal of molecules, the gap in r²SCAN+rVV10 was typically 35 to 45% narrower than by G₀W₀ in our tests."], "values": {"electron_mass_mₑ": 1.4, "electron_masses_by_direction_mₑ": {"along a": 0.86, "along b": 1.8, "along c": 2.0}, "electron_density_of_states_mass_mₑ": 1.3, "effective_density_of_conduction_states_at_300_K_per_cm3": 3.6e+19, "conduction_bottom_at": "Γ", "distance_to_the_next_conduction_band_eV": 0.22, "hole_mass_mₑ": 1.3, "hole_masses_by_direction_mₑ": {"along c": 0.79, "along b": 1.2, "along a": 5.8}, "hole_density_of_states_mass_mₑ": 2.1, "effective_density_of_valence_states_at_300_K_per_cm3": 7.7e+19, "valence_top_at": "Γ", "distance_to_the_next_valence_band_eV": 0.0}, "structure": {"cell": {"a": 9.148, "b": 7.949, "c": 10.197}, "sites": [["As", "4c", 0.02, 0.25, 0.0722], ["As", "4c", 0.1577, 0.25, 0.5593], ["As", "8d", 0.1483, 0.5929, 0.7805], ["S", "4c", 0.3963, 0.25, 0.6149], ["S", "8d", 0.1655, 0.0375, 0.4134]], "relaxed_in": "r²SCAN+rVV10", "starting_structure": "a measured one from the Crystallography Open Database"}, "ground_state": {"method": "r²SCAN+rVV10", "program": "dft", "energy_above_hull_meV_per_atom": 16, "magnetic_order": "none"}, "run_times": {"this_property": ["r²SCAN+rVV10 single point with band energies, 7 runs (28 atoms, 3×3×3 k-mesh): from 11 s (bands at 16 k-points) to 3.5 min (bands at 320 k-points) on 16 vCPUs (Intel Xeon), summing to 9.7 min.", "BoltzTraP2, band interpolation and Boltzmann transport (28 atoms, 8 bands, 379 irreducible k-points): 8 s on 4 vCPUs (AMD EPYC).", "Together these used 2.6 vCPU-hours."]}}